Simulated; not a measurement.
{"formula": "V2MoFe", "space_group": "Fm-3m", "property": "surface energy and work function", "of": {"face": "(1 1 1)", "termination": "half a plane of Fe, with V at 0.87 Å beneath it as cut"}, "method": {"name": "r²SCAN on a slab", "program": "dft", "known_error": "In our r²SCAN tests on four faces of Fe and Ni, work functions were 0.25 to 1.0 eV too low, and Fe's mean surface energy matched measurement; other magnets' are untested."}, "notes": ["The slab was started in the crystal's magnetic order, and no other was tried at the face.", "The surface stress is rough: in our test on one face of a metal, it went from 0.8 to 1.9 N/m with the mesh and the thickness.", "The moments are sizes, for each element's outermost atoms, however deep those lie. Each is within a sphere whose radius is about 0.4 of its atom's shortest bond, so a change in that bond at the face changes the value by that alone.", "The cut leaves half of one plane on each side, and a face that ends in a whole plane can have very different values.", "The cut breaks 25.7 V–Fe (2.60 Å), 19.3 Mo–Fe (3.00 Å), 19.3 V–V (3.00 Å) and 12.8 V–Mo (2.60 Å) bonds per nm², for the two new faces together.", "The slab is bare and stoichiometric. A learned potential (PET-OMat) chose its cut and starting positions, from which r²SCAN relaxed it. A reconstruction may have been missed, and no other thickness was tried.", "The remaining notes are on the crystal's structure and ground state.", "r²SCAN puts the magnetic metals Cr, Fe and Co too low in energy beside many of their compounds, so one that has been made can seem unstable, most of all where that element is among its competing phases.", "r²SCAN can give a metal moments that are too large, or that the real one lacks, and can choose the wrong order."], "values": {"surface_energy_J_per_m2": 3.04, "work_function_eV": 4.05, "tensile_surface_stress_averaged_over_directions_N_per_m": 1.0, "outer_atoms_move_out_from_slab_middle_A": {"Fe": -0.26}, "moment_within_spheres_of_topmost_atoms_μB": {"Fe": 2.83, "V": 1.67, "Mo": 0.64}, "their_moment_within_spheres_in_the_crystal_μB": {"Fe": 2.47, "V": 1.04, "Mo": 0.51}}, "structure": {"cell": {"a": 5.996}, "sites": [["V", "8c", 0.25, 0.25, 0.25], ["Mo", "4a", 0, 0, 0], ["Fe", "4b", 0.5, 0.5, 0.5]], "relaxed_in": "r²SCAN", "starting_structure": "a calculated one from the Open Quantum Materials Database", "slab": {"atoms": 24, "thickness_A": 10.4, "surface_cell": {"a": 4.24, "b": 7.34, "gamma": 90.0}}}, "ground_state": {"method": "r²SCAN", "program": "dft", "energy_above_hull_meV_per_atom": 32, "magnetic_order": "ferrimagnetic"}, "notes_on_the_results": {"notes": ["Another cut of this face gives 3.02 J/m², as the mean of its two sides.", "Another cut of this face gives 2.96 J/m², as the mean of its two sides."]}, "run_times": {"this_property": ["The learned potential PET-OMat, first guess at the structure, which DFT may not use (4 atoms): 7 s on 4 vCPUs (AMD EPYC).", "The learned potential PET-OMat, screening and relaxations of candidate slabs, 3 runs (at most 96 atoms): from 31 s (1 face) to 63 s (7 faces) on 16 vCPUs (AMD EPYC), summing to 2.1 min.", "r²SCAN relaxation in a fixed cell, 5 runs (spin-polarised, cell with vacuum): from 38 s (16 atoms, 81 k-points, 4 steps) to 65 s (12 atoms, 81 k-points, 6 steps) on 16 vCPUs (Intel Xeon), summing to 4.1 min.", "r²SCAN single point, 6 runs (spin-polarised): from 40 s (12 atoms, 169 k-points, cell with vacuum) to 2.5 min (8 atoms, 1,976 k-points) on 16 vCPUs (Intel Xeon), summing to 7.6 min.", "r²SCAN single point, 3 runs (4 atoms, spin-polarised): from 2.1 min (3,211 k-points) to 4.8 min (4,030 k-points) on 4 vCPUs (Intel Xeon), summing to 9.3 min.", "Together these used 4.3 vCPU-hours.", "These runs were for 5 cuts of its faces together."]}}